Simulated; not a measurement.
{"series": "Permittivity and gap: anatase TiO₂ with n times 2 In for Ti and 1 Mo for Ti, in the lowest arrangement found, stress-free", "what_changes": "the share", "about": "These values are gathered from the members' own records, and the series may have further members that aren't given here. A pair of members is compared in the methods that have both. The methods disagree on it if two put it in opposite orders, each by more than any stated margin, and it's otherwise too close to tell if one is within that margin. Signs are counted likewise. A percentage is null where the mean size is within the margin. Agreement between methods doesn't show that they're right.", "quantities": [{"quantity": "1000 over the mean static permittivity", "methods_and_checks": [{"for": ["n = 0"], "about": "DFT in VASP at 0 K, in small ordered cells, from structures that the learned potential PET-MAD proposed. Each functional has its own relaxations. A ferroelectric cell's permittivity is that of one frozen domain. So a dopant or strain that makes it more polar can lower it here, and yet raise it at room temperature, by bringing the Curie point nearer. No such permittivity has a check against measurements. Of the checks against measurements that bear on such cells, r²SCAN+rVV10 passed 1 and missed 2, as the members' records say."}, {"for": ["n = 1 in 16 formula units, Ti₁₃In₂MoO₃₂", "n = 1 in 8 formula units, Ti₅In₂MoO₁₆"], "about": "DFT in VASP at 0 K, in small ordered cells, from structures that the learned potential PET-MAD proposed. Each functional has its own relaxations. A ferroelectric cell's permittivity is that of one frozen domain. So a dopant or strain that makes it more polar can lower it here, and yet raise it at room temperature, by bringing the Curie point nearer. No such permittivity has a check against measurements. Of the checks against measurements that bear on such cells, r²SCAN+rVV10 passed 1 and missed 3, as the members' records say. It missed the check of changes with doping and alloying. A doped cell is one arrangement in one shape of cell, either of which can decide the sign of a change."}], "members": [{"member": "n = 0", "r²SCAN+rVV10": 21.0, "PBEsol": 19.3}, {"member": "n = 1 in 16 formula units, Ti₁₃In₂MoO₃₂", "note": "As the cell repeats, its added In and Mo atoms form endless sheets of sites under 4 Å apart. By formal charges, its ions' shifts give a polarisation in µC/cm² of 1.5 in r²SCAN+rVV10, 1.9 in PBEsol and 0 in the LDA. Its own record lists a doubt.", "r²SCAN+rVV10": 20.1, "PBEsol": 20.4}, {"member": "n = 1 in 8 formula units, Ti₅In₂MoO₁₆", "note": "As the cell repeats, its added In and Mo atoms form endless sheets of sites under 4 Å apart, with the arrangement that is lowest in PBEsol and the LDA. By formal charges, its ions' shifts give a polarisation in µC/cm² of 8 in r²SCAN+rVV10, 5.5 in PBEsol and 4.3 in the LDA. The anatase cell ends in another form in r²SCAN+rVV10 than in PBEsol and the LDA, so their values are for different structures, in which some distances differ by about 2.3 Å or more, even at one volume. Its own record lists a doubt.", "r²SCAN+rVV10": 30.4, "PBEsol": 20.1}]}, {"quantity": "the permittivity between fields of ±1 MV/cm along the most polarisable axis", "methods_and_checks": [{"for": ["n = 0"], "about": "DFT in VASP at 0 K, in small ordered cells, from structures that the learned potential PET-MAD proposed. Each functional has its own relaxations. Of the checks against measurements that bear on such cells, r²SCAN+rVV10 passed none and missed 1, as the members' records say."}, {"for": ["n = 1 in 16 formula units, Ti₁₃In₂MoO₃₂", "n = 1 in 8 formula units, Ti₅In₂MoO₁₆"], "about": "DFT in VASP at 0 K, in small ordered cells, from structures that the learned potential PET-MAD proposed. Each functional has its own relaxations. Of the checks against measurements that bear on such cells, r²SCAN+rVV10 passed none and missed 1, as the members' records say. A doped cell is one arrangement in one shape of cell, either of which can decide the sign of a change."}], "members": [{"member": "n = 0", "r²SCAN+rVV10": 57.3, "PBEsol": 62.6}, {"member": "n = 1 in 16 formula units, Ti₁₃In₂MoO₃₂", "note": "As the cell repeats, its added In and Mo atoms form endless sheets of sites under 4 Å apart. The field switches it in r²SCAN+rVV10 and PBEsol. Its own record lists a doubt.", "r²SCAN+rVV10": 77.1, "PBEsol": 83.4}, {"member": "n = 1 in 8 formula units, Ti₅In₂MoO₁₆", "note": "As the cell repeats, its added In and Mo atoms form endless sheets of sites under 4 Å apart, with the arrangement that is lowest in PBEsol and the LDA. The field switches it in the LDA. The anatase cell ends in another form in r²SCAN+rVV10 than in PBEsol and the LDA, so their values are for different structures, in which some distances differ by about 2.3 Å or more, even at one volume. Its own record lists a doubt.", "r²SCAN+rVV10": 44.5, "PBEsol": 69.8}], "agreement": {"margin": 2.0, "all methods": {"on_each_member's_sign": {"agree": 3, "disagree": 0}, "on_each_pair's_order": {"agree": 1, "disagree": 2}}, "PBEsol against r²SCAN+rVV10": {"on_each_member's_sign": {"agree": 3, "disagree": 0}, "on_each_pair's_order": {"agree": 2, "disagree": 1}, "mean_difference": 12.3, "mean_absolute_difference_as_percent_of_the_mean_size": 20.6, "mean_absolute_difference_in_changes_between_members_as_percent_of_their_mean_size": 61.3}}}, {"quantity": "the gap, in eV", "methods_and_checks": [{"for": ["n = 0"], "about": "DFT in VASP at 0 K, in small ordered cells, from structures that the learned potential PET-MAD proposed. Each functional has its own relaxations, but for the hybrids and any G₀W₀, which are on the r²SCAN+rVV10 structures. Of the checks against measurements that bear on such cells, HSE06 passed 1 and missed none, as the members' records say."}, {"for": ["n = 1 in 16 formula units, Ti₁₃In₂MoO₃₂", "n = 1 in 8 formula units, Ti₅In₂MoO₁₆"], "about": "DFT in VASP at 0 K, in small ordered cells, from structures that the learned potential PET-MAD proposed. Each functional has its own relaxations, but for the hybrids and any G₀W₀, which are on the r²SCAN+rVV10 structures. Of the checks against measurements that bear on such cells, HSE06 passed 1 and missed none, as the members' records say. A doped cell is one arrangement in one shape of cell, either of which can decide the sign of a change."}], "members": [{"member": "n = 0", "r²SCAN+rVV10": 2.55, "PBEsol": 2.14, "HSE06": 3.69, "dielectric-dependent hybrid": 3.5, "G₀W₀": 3.91}, {"member": "n = 1 in 16 formula units, Ti₁₃In₂MoO₃₂", "note": "As the cell repeats, its added In and Mo atoms form endless sheets of sites under 4 Å apart. Its own record lists a doubt.", "r²SCAN+rVV10": 2.51, "PBEsol": 2.13, "HSE06": 3.66, "dielectric-dependent hybrid": 3.55}, {"member": "n = 1 in 8 formula units, Ti₅In₂MoO₁₆", "note": "As the cell repeats, its added In and Mo atoms form endless sheets of sites under 4 Å apart, with the arrangement that is lowest in PBEsol and the LDA. The anatase cell ends in another form in r²SCAN+rVV10 than in PBEsol and the LDA, so their values are for different structures, in which some distances differ by about 2.3 Å or more, even at one volume. Its own record lists a doubt.", "r²SCAN+rVV10": 1.91, "PBEsol": 2.22, "HSE06": 2.87, "dielectric-dependent hybrid": 2.99}], "agreement": {"margin": 0.02, "all methods": {"on_each_member's_sign": {"agree": 3, "disagree": 0}, "on_each_pair's_order": {"agree": 0, "disagree": 3}}, "PBEsol against r²SCAN+rVV10": {"on_each_member's_sign": {"agree": 3, "disagree": 0}, "on_each_pair's_order": {"agree": 0, "disagree": 2, "too_close_to_tell": 1}, "mean_difference": -0.16, "mean_absolute_difference_as_percent_of_the_mean_size": 15.8, "mean_absolute_difference_in_changes_between_members_as_percent_of_their_mean_size": 112.5}, "HSE06 against r²SCAN+rVV10": {"on_each_member's_sign": {"agree": 3, "disagree": 0}, "on_each_pair's_order": {"agree": 3, "disagree": 0}, "mean_difference": 1.08, "mean_absolute_difference_as_percent_of_the_mean_size": 46.6, "mean_absolute_difference_in_changes_between_members_as_percent_of_their_mean_size": 29.7}, "dielectric-dependent hybrid against r²SCAN+rVV10": {"on_each_member's_sign": {"agree": 3, "disagree": 0}, "on_each_pair's_order": {"agree": 2, "disagree": 1}, "mean_difference": 1.02, "mean_absolute_difference_as_percent_of_the_mean_size": 44.0, "mean_absolute_difference_in_changes_between_members_as_percent_of_their_mean_size": 20.3}}}]}